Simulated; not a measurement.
{"material": "amorphous La₂Si₂O₇", "defect": "interstitial Al", "method": "These results are calculated by density functional theory, in the hybrid HSE06 unless a key names another functional. The film is modelled by 6 periodic cells, with no surface, which were chosen from 8 for a low energy, a wide gap and few dangling bonds. First the learned potential PET-MAD-S 1.6 quenched them from the melt at about 70 K/ps, with springs to keep hot anions from pairing. r²SCAN then aged each by keeping whichever of over 100 local disturbances lowered it, and r²SCAN+rVV10 relaxed it to zero stress. Plain r²SCAN then relaxed its atoms once more. Each site is a random hollow of a cell. The film only relaxes about the defect, and isn't melted or annealed with it, so an impurity that was there during growth may be bonded otherwise. The search can move the defect by a bond or more, and to another place at each charge. Our plane-wave PAW DFT code relaxed each charge at fixed volume and spin, first in r²SCAN (500 eV) from distorted starts and from the neighbouring charges' structures, and then in HSE06 (450 eV) from the best of those, at Γ. Spin–orbit coupling and zero-point motion are left out. Charged cells have Kumagai and Oba's correction, and vertical levels that of Gake et al., both in our own code, with the film's dielectric constants from perturbation theory in r²SCAN, at Γ in one to three of its cells.", "known_error": "In our tests, mostly on vacancies, H and main-group guests in oxides and nitrides, a site's thermodynamic level in HSE06 moved by 0.05 eV in VASP at the same structures (root mean square), by 0.2 in a cell four times as large, and by 0.2 with 60% more starts, which moved a mean of six sites by 0.1. Most hardly moved, and a few by 1 eV or more. Those starts moved HSE06's vertical levels by 0.4 eV, and formation energies in both HSE06 and r²SCAN by 0.2, apart from two sites in Si₃N₄. Where we compared them, HSE06's gaps of such cells lay from about 1.5 eV under measured ones (SiO₂ and AlN) to about 1 over (Nb₂O₅), so whether a level near an edge is in a real film's gap isn't settled.", "check_against_measurements": "In HSE06, eleven vertical levels in amorphous oxides were 0.9 eV from measured absorption, photoemission and detrapping energies (root mean square), which misses our bar of 0.6, though an absorption also has the attraction that these leave out. The error in a change was 1.2 eV, against 2.1 for predicting none. HSE06's thermodynamic levels in two silicate glasses failed against redox potentials in melts: under 80% of pairs were in order, and changes were worse than predicting none. A melt compensates each charge and these cells don't, and the errors follow the defect's charge, by about 1 eV for each unit.", "definitions": "A level is the Fermi level at which two relaxed charges are equal in energy, whatever barrier lies between them. A vertical level keeps the atoms of its first charge, and has no attraction between electron and hole. Each method's edges are its own highest filled and lowest empty levels of the same cell with nothing added. They can be tail states, and they and the film's own traps can lie on the miscoordinated atoms that a fast quench leaves. U is the level at which a charge gains an electron less that at which it loses one. It is given only at sites where every carrier is on or beside the defect, and the spin on the Al changes in both steps with no bond between anions made or broken, so its mean needn't be the difference of the mean levels. A carrier counts as spread if under about half of it lies in a sphere of 15 atoms' volume. So small a cell can't hold a shallow, hydrogen-like state. A state with no unpaired electron is spin-restricted. Each method has its own state of each charge, which is the lowest that it found, except that one with a spread carrier has to be 0.7 eV lower to count, and one with a carrier trapped elsewhere 0.5 eV. Charges that weren't tried can be lower, as the film itself can trap further carriers. A bond is any contact within 0.45 Å of the covalent radii's sum that no third atom bridges at over 80°. Formation energies have the Fermi level at the method's own valence edge, and exchange atoms with fcc Al. They leave out what the glass itself gained, where undoing the defect shows a gain. If the Al held all the change, its formal valence would be the charge. An atom's spin or share is that in its Voronoi cell.", "charges_tried": ["+3", "+2", "+1"], "site": "2 of 6", "place_angstrom": [1.99, 10.93, 0.41], "the_host_cells_atoms_by_number_of_bonds_in_r2scan": {"La": {"6": 3, "7": 6, "8": 11}, "O": {"2": 3, "3": 46, "4": 21}, "Si": {"4": 20}}, "structure_before_relaxing_made_from_the_r2scan_host": {"lattice_angstrom": [[11.827, -0.189, -0.436], [-0.199, 11.083, 0.387], [-0.418, 0.364, 11.994]], "positions_angstrom": {"La1": [1.03, 6.84, 3.81], "La2": [10.43, 5.67, 6.01], "La3": [8.43, 5.66, 9.57], "La4": [3.99, 1.27, 1.88], "La5": [2.91, 9.39, 6.31], "La6": [5.82, 4.3, 0.14], "La7": [7.05, 10.59, 5.03], "La8": [8.84, 6.11, 2.24], "La9": [1.8, 6.75, 9.69], "La10": [2.69, 10.22, 9.88], "La11": [7.77, 9.98, 1.3], "La12": [11.55, 1.12, 1.29], "La13": [2.99, 3.25, 8.86], "La14": [9.23, 2.0, 6.92], "La15": [5.1, 6.84, 8.0], "La16": [2.03, 3.06, 4.61], "La17": [10.99, 10.38, 5.57], "La18": [5.8, 3.87, 4.61], "La19": [10.89, 8.59, 11.68], "La20": [8.29, 9.49, 8.28], "O21": [2.77, 7.09, 5.68], "O22": [8.95, 10.99, 6.29], "O23": [1.11, 5.15, 5.8], "O24": [4.07, 0.0, 7.26], "O25": [2.17, 2.31, 6.85], "O26": [2.13, 4.99, 2.81], "O27": [11.23, 2.18, 9.66], "O28": [1.05, 8.43, 1.99], "O29": [6.11, 4.75, 8.75], "O30": [0.45, 8.97, 9.79], "O31": [10.27, 4.05, 8.0], "O32": [6.45, 2.63, 1.75], "O33": [5.21, 0.39, 9.42], "O34": [1.73, 1.18, 9.04], "O35": [5.89, 10.26, 2.7], "O36": [4.79, 6.58, 1.01], "O37": [1.58, 9.41, 4.34], "O38": [9.56, 0.3, 8.83], "O39": [3.09, 4.09, 12.76], "O40": [-0.1, 6.92, 8.24], "O41": [9.83, 8.36, 1.66], "O42": [7.16, 8.4, 6.33], "O43": [2.78, 8.4, 11.36], "O44": [4.95, 7.71, 3.37], "O45": [5.21, 2.36, 7.78], "O46": [7.23, 3.42, 6.64], "O47": [10.95, 10.37, 3.06], "O48": [11.35, 2.41, 3.29], "O49": [6.78, 0.2, 7.2], "O50": [1.0, 4.36, 9.55], "O51": [6.89, 7.72, 9.32], "O52": [4.47, 0.16, -0.29], "O53": [9.88, 7.75, 9.54], "O54": [4.22, 6.35, 10.51], "O55": [8.41, 6.4, 4.69], "O56": [9.17, 1.73, 11.07], "O57": [7.08, 7.73, 1.85], "O58": [10.85, 7.92, 4.13], "O59": [8.65, 9.45, 3.68], "O60": [6.31, 5.38, 2.65], "O61": [6.08, 6.04, 5.99], "O62": [8.91, 3.49, 2.67], "O63": [4.16, 2.32, 3.9], "O64": [11.52, 1.29, 6.61], "O65": [6.67, 1.3, 11.32], "O66": [3.29, 8.36, 8.47], "O67": [7.57, 3.89, 11.29], "O68": [4.69, 9.82, 4.89], "O69": [1.9, 2.44, 2.27], "O70": [10.53, 5.81, 0.51], "O71": [3.0, 5.49, 7.84], "O72": [7.98, 9.22, 11.2], "O73": [10.54, 4.64, 10.42], "O74": [7.57, 2.56, 9.08], "O75": [4.69, 2.82, 10.55], "O76": [8.45, 6.34, 7.27], "O77": [5.42, 8.64, 11.3], "O78": [10.81, 5.09, 3.42], "O79": [3.41, 9.66, 2.52], "O80": [0.43, 6.75, 11.61], "O81": [10.78, 11.03, 11.55], "O82": [7.37, 1.86, 4.06], "O83": [1.22, 10.73, 7.26], "O84": [10.42, 8.93, 7.3], "O85": [7.2, 6.57, 11.58], "O86": [9.87, 3.5, 5.2], "O87": [1.48, 11.13, 2.13], "O88": [0.69, 4.02, 0.8], "O89": [3.65, 4.54, 5.53], "O90": [8.69, 1.0, 1.83], "Si91": [10.1, 8.98, 3.14], "Si92": [1.76, 9.68, 2.75], "Si93": [4.15, 7.63, 11.54], "Si94": [7.51, 6.82, 5.98], "Si95": [6.5, 3.36, 8.05], "Si96": [2.63, 5.58, 6.24], "Si97": [6.91, 8.04, 10.94], "Si98": [-0.56, 5.61, 12.13], "Si99": [1.21, 1.16, 7.49], "Si100": [10.27, 0.93, 10.11], "Si101": [11.28, 3.74, 9.22], "Si102": [10.29, 3.56, 3.65], "Si103": [7.83, 2.18, 2.52], "Si104": [4.75, 9.32, 3.36], "Si105": [7.74, 2.42, 10.74], "Si106": [2.14, 3.92, 1.61], "Si107": [5.8, 6.87, 2.28], "Si108": [11.1, 8.06, 8.48], "Si109": [5.38, 0.68, 7.8], "Si110": [5.1, 1.28, 10.8], "Al111": [1.99, 10.93, 0.41]}}, "gap_in_hse06_ev": 5.89, "gap_in_r2scan_ev": 4.62, "levels": [{"charges": "+3/+2", "above_valence_edge_in_hse06_ev": 4.04, "below_conduction_edge_in_hse06_ev": 1.85, "above_valence_edge_in_r2scan_ev": 3.14}, {"charges": "+2/+1", "above_valence_edge_in_hse06_ev": 3.63, "below_conduction_edge_in_hse06_ev": 2.26, "above_valence_edge_in_r2scan_ev": 2.89}, {"charges": "+3/+1", "above_valence_edge_in_hse06_ev": 3.84, "below_conduction_edge_in_hse06_ev": 2.05, "above_valence_edge_in_r2scan_ev": 3.02}], "vertical_levels": [{"from_charge": "+2", "to_charge": "+3", "above_valence_edge_in_hse06_ev": 1.27, "below_conduction_edge_in_hse06_ev": 4.63}, {"from_charge": "+2", "to_charge": "+1", "above_valence_edge_in_hse06_ev": 5.05, "below_conduction_edge_in_hse06_ev": 0.85}, {"from_charge": "+1", "to_charge": "+2", "above_valence_edge_in_hse06_ev": 1.0, "below_conduction_edge_in_hse06_ev": 4.9}], "u_by_charge_in_hse06_ev": {"+2": -0.41}, "states_in_hse06": [{"charge": "+3", "unpaired_electrons": 0, "lowest_of_the_charges_tried_at_fermi_levels": "below 3.84 eV", "formation_energy_in_r2scan_ev": -7.75, "correction_included_in_hse06_ev": 1.38, "bonds_of_the_added_Al": "O at 1.72, O at 1.75, O at 1.75, O at 1.80 Å", "other_minima": [{"uncorrected_energy_over_this_in_hse06_ev": 1.44, "unpaired_electrons": 0}], "unpaired_electrons_tried_in_either_method": [0], "starts": {"HSE06": 2, "r²SCAN": 10}, "largest_force_ev_per_angstrom": 0.042, "relaxed_positions_of_atoms_that_moved_over_0.15_angstrom": {"La1": [1.15, 6.59, 3.54], "La2": [10.59, 5.72, 5.97], "La4": [5.25, 1.59, 2.5], "La5": [2.88, 9.45, 6.15], "La6": [5.8, 4.42, -0.25], "La7": [7.12, 10.48, 5.12], "La8": [8.71, 6.02, 2.24], "La9": [1.8, 6.64, 9.89], "La10": [2.48, 10.15, 9.61], "La11": [7.92, 9.92, 1.27], "La12": [11.18, 1.42, 1.03], "La13": [2.91, 3.28, 8.68], "La16": [2.25, 3.02, 4.53], "La18": [5.9, 4.3, 4.86], "La19": [10.82, 8.47, 11.74], "O21": [2.59, 7.15, 5.51], "O23": [1.14, 5.08, 5.67], "O25": [2.16, 2.23, 6.69], "O26": [2.34, 4.67, 2.67], "O27": [11.17, 2.14, 10.15], "O28": [0.93, 8.59, 2.3], "O30": [0.42, 8.81, 9.94], "O31": [10.21, 3.84, 8.23], "O32": [6.87, 3.03, 1.63], "O33": [4.94, 0.39, 9.47], "O35": [6.08, 10.39, 2.68], "O36": [4.91, 6.6, 0.87], "O37": [1.42, 10.29, 4.46], "O38": [9.68, 0.37, 8.73], "O39": [2.98, 4.68, 12.12], "O40": [-0.08, 6.8, 8.35], "O41": [9.79, 8.14, 1.78], "O42": [7.44, 8.46, 6.33], "O43": [2.88, 8.53, 11.31], "O44": [4.62, 8.07, 2.95], "O47": [11.03, 10.21, 2.79], "O48": [11.63, 2.52, 3.11], "O49": [6.7, 0.03, 7.33], "O52": [4.03, 0.42, -0.32], "O53": [9.88, 7.62, 9.63], "O54": [4.34, 6.56, 10.38], "O56": [8.88, 1.46, 11.03], "O58": [11.01, 8.0, 4.25], "O59": [8.8, 9.56, 3.72], "O60": [6.13, 5.65, 2.91], "O61": [6.17, 6.25, 6.12], "O62": [9.19, 3.53, 2.72], "O63": [4.46, 2.55, 4.19], "O65": [6.35, 1.35, 11.43], "O66": [3.19, 8.35, 8.33], "O67": [7.56, 3.82, 11.13], "O68": [4.73, 9.95, 4.78], "O69": [2.84, 2.24, 1.64], "O70": [10.63, 5.65, 0.75], "O71": [2.86, 5.59, 7.82], "O72": [8.12, 9.13, 11.23], "O74": [7.37, 2.34, 9.06], "O75": [4.53, 2.89, 10.43], "O76": [8.63, 6.29, 7.26], "O77": [5.57, 8.74, 11.31], "O78": [10.95, 5.19, 3.46], "O79": [3.55, 10.59, 2.54], "O80": [0.51, 6.66, 11.9], "O81": [10.52, 10.88, 11.62], "O82": [7.37, 1.77, 3.78], "O83": [1.19, 10.63, 7.4], "O86": [10.13, 3.49, 5.2], "O87": [1.1, 11.2, 1.84], "O88": [0.76, 3.78, 0.86], "O89": [3.69, 4.69, 5.58], "O90": [8.93, 1.14, 1.7], "Si91": [10.13, 8.84, 3.19], "Si92": [0.83, 10.05, 2.99], "Si93": [4.25, 7.78, 11.48], "Si94": [7.68, 6.87, 6.04], "Si98": [-0.49, 5.49, 12.31], "Si100": [10.16, 0.83, 10.16], "Si101": [11.27, 3.63, 9.43], "Si102": [10.58, 3.62, 3.66], "Si103": [8.11, 2.32, 2.44], "Si104": [4.7, 9.66, 3.2], "Si105": [7.53, 2.3, 10.7], "Si106": [2.42, 3.83, 1.27], "Si107": [5.69, 7.04, 2.25], "Si108": [11.1, 7.93, 8.57], "Si110": [4.83, 1.36, 10.77], "Al111": [2.71, 11.63, 1.4]}}, {"charge": "+2", "unpaired_electrons": 1, "carriers": "on or beside the defect", "formation_energy_in_r2scan_ev": -4.61, "correction_included_in_hse06_ev": 0.64, "bonds_of_the_added_Al": "O at 1.78, O at 1.82, O at 1.82 Å", "atoms_with_most_spin": [{"atom": "Al111", "spin": 0.62}], "other_minima": [{"uncorrected_energy_over_this_in_hse06_ev": 0.24, "unpaired_electrons": 1, "carriers": "some trapped elsewhere in the film"}], "unpaired_electrons_tried_in_either_method": [1], "starts": {"HSE06": 2, "r²SCAN": 24}, "largest_force_ev_per_angstrom": 0.016, "relaxed_positions_of_atoms_that_moved_over_0.15_angstrom": {"La1": [1.01, 6.77, 3.65], "La4": [4.96, 1.28, 2.56], "La6": [5.76, 4.46, -0.02], "La7": [7.17, 10.39, 5.04], "La9": [1.85, 6.64, 9.93], "La10": [2.43, 10.16, 9.6], "La12": [11.17, 1.17, 1.21], "La13": [2.92, 3.25, 8.71], "La16": [2.14, 3.17, 4.45], "La18": [5.85, 4.19, 4.78], "O21": [2.56, 7.2, 5.56], "O25": [2.15, 2.3, 6.62], "O26": [2.21, 4.93, 2.65], "O27": [11.2, 2.18, 9.81], "O28": [1.0, 8.62, 2.13], "O30": [0.42, 8.84, 9.88], "O32": [6.59, 2.74, 1.62], "O33": [4.78, 0.47, 9.63], "O34": [1.66, 1.28, 8.87], "O35": [5.94, 10.17, 2.58], "O36": [4.85, 6.74, 0.98], "O37": [1.58, 10.05, 4.36], "O39": [2.82, 4.99, 12.05], "O40": [-0.06, 6.78, 8.35], "O42": [7.31, 8.4, 6.34], "O43": [2.88, 8.59, 11.31], "O47": [10.95, 10.41, 2.9], "O48": [11.5, 2.51, 3.14], "O49": [6.74, 0.04, 7.62], "O52": [4.31, 0.66, 0.12], "O54": [4.4, 6.62, 10.45], "O56": [9.04, 1.63, 11.05], "O58": [10.99, 8.01, 4.1], "O63": [4.31, 2.54, 4.16], "O64": [11.5, 1.23, 6.43], "O65": [6.5, 1.35, 11.31], "O66": [3.19, 8.34, 8.36], "O68": [4.72, 10.04, 4.74], "O69": [2.81, 2.56, 1.61], "O70": [10.49, 5.68, 0.61], "O72": [8.13, 9.14, 11.2], "O75": [4.56, 2.99, 10.55], "O77": [5.59, 8.81, 11.38], "O80": [0.39, 6.72, 11.79], "O82": [7.19, 1.64, 3.79], "O87": [1.47, 11.3, 1.9], "O89": [3.64, 4.75, 5.48], "O90": [8.77, 1.05, 1.71], "Si92": [1.74, 9.92, 2.76], "Si93": [4.26, 7.85, 11.53], "Si99": [1.2, 1.18, 7.31], "Si106": [2.31, 4.12, 1.25], "Si109": [5.32, 0.61, 8.02], "Si110": [4.91, 1.47, 10.92], "Al111": [2.41, 12.31, 0.78]}}, {"charge": "+1", "unpaired_electrons": 0, "carriers": "on or beside the defect", "lowest_of_the_charges_tried_at_fermi_levels": "above 3.84 eV", "formation_energy_in_r2scan_ev": -1.72, "correction_included_in_hse06_ev": 0.25, "bonds_of_the_added_Al": "O at 1.79, O at 1.82, La at 3.27, La at 3.50 Å", "other_minima": [{"uncorrected_energy_over_this_in_hse06_ev": 0.28, "unpaired_electrons": 0}, {"uncorrected_energy_over_this_in_hse06_ev": 1.2, "unpaired_electrons": 2, "carriers": "some trapped elsewhere in the film"}], "unpaired_electrons_tried_in_either_method": [0, 2], "starts": {"HSE06": 3, "r²SCAN": 37}, "largest_force_ev_per_angstrom": 0.021, "relaxed_positions_of_atoms_that_moved_over_0.15_angstrom": {"La1": [0.98, 6.67, 3.8], "La2": [10.39, 5.84, 5.98], "La4": [4.31, 1.41, 1.91], "La10": [2.57, 10.18, 9.71], "La11": [7.45, 10.05, 1.28], "La12": [11.18, 1.22, 1.46], "La14": [9.38, 2.07, 6.89], "La19": [10.95, 8.4, 11.79], "O21": [2.6, 7.08, 5.64], "O25": [2.32, 2.29, 6.85], "O26": [2.01, 4.83, 2.82], "O27": [11.13, 2.29, 9.19], "O28": [1.17, 8.34, 2.19], "O31": [10.31, 4.31, 7.89], "O33": [5.02, 0.31, 9.56], "O35": [5.83, 10.33, 2.96], "O37": [1.38, 9.73, 4.48], "O44": [4.72, 7.77, 3.22], "O45": [5.32, 2.27, 8.0], "O47": [10.74, 10.47, 3.18], "O48": [11.34, 2.57, 3.29], "O49": [6.78, 0.1, 7.41], "O52": [5.41, 0.02, 0.2], "O56": [9.42, 1.92, 11.04], "O58": [10.74, 8.06, 4.27], "O59": [8.45, 9.45, 3.59], "O64": [11.64, 1.35, 6.41], "O65": [6.97, 1.29, 10.94], "O68": [4.71, 9.63, 5.07], "O69": [1.92, 2.25, 2.26], "O74": [7.86, 2.77, 8.97], "O75": [4.66, 2.67, 10.78], "O78": [10.73, 5.23, 3.43], "O79": [3.3, 9.96, 2.78], "O81": [11.17, 11.39, 11.4], "O83": [1.23, 10.7, 7.42], "O87": [1.06, 10.89, 1.95], "O90": [8.7, 1.09, 1.71], "Si91": [9.97, 9.03, 3.2], "Si92": [1.65, 9.71, 2.89], "Si100": [10.4, 1.1, 9.98], "Si101": [11.31, 3.9, 9.07], "Si104": [4.65, 9.37, 3.49], "Si105": [7.95, 2.52, 10.63], "Si106": [2.12, 3.74, 1.62], "Si109": [5.37, 0.6, 7.95], "Si110": [5.33, 1.21, 10.9], "Al111": [1.53, 11.26, 0.26]}}]}